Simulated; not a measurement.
{"formula": "Tl3CuTe2Se6", "space_group": "C2/m", "property": "electric field gradients and quadrupole couplings", "method": {"name": "r²SCAN+rVV10", "program": "dft", "known_error": "In our tests on 74 crystals, 83 quadrupole couplings of various elements lay typically 10% from the measured ones, and within 25% four times in five, though small ones can be far off."}, "notes": ["The gradients are for atoms at rest. Vzz is the tensor's principal value of largest size. A coupling is the size of eQVzz/h, for the isotope's tabulated quadrupole moment Q (Stone, IAEA, INDC(NDS)-0833, 2021). A site's number counts its element's sites in the structure's order.", "Spin–orbit coupling is left out, which can move the gradients at and beside Tl and Te. In our tests it moved some heavy elements' by next to nothing, and Bi's in Bi₂Se₃ by over half.", "We haven't compared a gradient at Tl1 and Tl2 with measurement, so the known error doesn't cover it.", "The remaining notes are on the crystal's structure and ground state.", "r²SCAN+rVV10 puts Cu's and Ag's filled d levels too high, so such a compound's gap is typically 0.6 to 1.1 eV too narrow, and can close."], "caution": "Some of these results are doubtful; see the notes after them.", "structure": {"cell": {"a": 7.027, "b": 12.141, "c": 7.715, "beta": 107.57}, "sites": [["Tl", "2a", 0, 0, 0], ["Tl", "4g", 0, 0.3282, 0], ["Cu", "2d", 0, 0.5, 0.5], ["Te", "4h", 0, 0.1652, 0.5], ["Se", "4i", 0.2532, 0, 0.7021], ["Se", "8j", 0.2244, 0.3431, 0.7043]], "relaxed_in": "r²SCAN+rVV10", "starting_structure": "a calculated one from the Alexandria database"}, "values": {"sites": {"Tl1": {"Vzz_1e21_V_per_m2": -7.85, "asymmetry": 0.34}, "Tl2": {"Vzz_1e21_V_per_m2": -7.75, "asymmetry": 0.14}, "Cu": {"Vzz_1e21_V_per_m2": -0.3, "asymmetry": 0.01, "Vzz_axis": "at 51° to its shortest bond (to Se)", "isotope": "63Cu", "quadrupole_coupling_size_MHz": 1.61, "highest_NQR_line_MHz": 0.807}, "Te": {"Vzz_1e21_V_per_m2": -5.48, "asymmetry": 0.1}, "Se1": {"Vzz_1e21_V_per_m2": -21.2, "asymmetry": 0.01}, "Se2": {"Vzz_1e21_V_per_m2": -18.4, "asymmetry": 0.08}}}, "ground_state": {"method": "r²SCAN+rVV10", "program": "dft", "energy_above_hull_meV_per_atom": 61, "magnetic_order": "none"}, "notes_on_the_results": {"notes": ["At Cu, a coarser mesh of k-points changes the gradient by 19%.", "By Löwdin's projections, Cu's d orbitals hold 9.78 electrons, and dxy + dx²−y² − (dxz + dyz)/2 − dz² is −0.01, with z along the axis of Vzz. These counts move charge from anions to cations, so they compare only between sites with like neighbours, and to about 0.03 electron. A positive imbalance makes Vzz more positive, but uneven p orbitals, which aren't counted, often outweigh it.", "At Tl1, Tl2, Te, Se1 and Se2, a coarser mesh of k-points may change the gradient by up to a quarter, or by 0.04 × 10²¹ V/m² where it is small."]}, "run_times": {"this_property": ["r²SCAN+rVV10 single point with electric field gradients, 2 runs (12 atoms): 22 s (294 k-points) and 47 s (648 k-points) on 16 vCPUs (Intel Xeon).", "r²SCAN+rVV10 single point (12 atoms, 294 k-points): 35 s on 16 vCPUs (Intel Xeon).", "Together these used 28 vCPU-minutes."]}}